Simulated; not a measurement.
{"formula": "Mg2InIrO6", "space_group": "R3", "property": "band gap and magnetic moments under pressure", "method": {"name": "r²SCAN, from cells of slightly less and more volume with the shape and atoms relaxed, at 0 K", "program": "dft", "known_error": "In our tests of r²SCAN on nine mostly stiff crystals without moments, the gap's dE/d ln V was on average 1.0 eV from the measured one and its dE/dP 7 meV per GPa, though a soft crystal's error per GPa can be many times that, and those tests say nothing of a magnet's slopes."}, "notes": ["The slopes leave out spin–orbit coupling, which can change them.", "The remaining notes are on the crystal's structure and ground state.", "The magnetic orders were compared without spin–orbit coupling, which is strong on Ir, and can change which is lowest.", "r²SCAN can choose the wrong magnetic order, or give one to a crystal that really has none."], "caution": "Some of these results are doubtful; see the notes after them.", "values": {"gap_slope_with_pressure_meV_per_GPa": -5.3, "gap_slope_with_log_volume_eV": 0.9, "least_direct_gap_slope_with_log_volume_eV": 0.53, "log_moment_slope_with_log_volume": 0.19, "hydrostatic_bulk_modulus_GPa": 170}, "structure": {"cell": {"a": 5.22, "c": 14.03}, "sites": [["Mg", "3a", 0, 0, 0], ["Mg", "3a", 0, 0, 0.4927], ["In", "3a", 0, 0, 0.209], ["Ir", "3a", 0, 0, 0.6963], ["O", "9b", 0.0121, 0.7154, 0.6049], ["O", "9b", 0.0256, 0.3394, 0.7658]], "relaxed_in": "r²SCAN", "starting_structure": "a calculated one from the Alexandria database"}, "ground_state": {"method": "r²SCAN", "program": "dft", "energy_above_hull_meV_per_atom": 74, "band_gap_eV": 0.3, "band_gap_with_spin_orbit_eV": 0.3, "magnetic_order": "antiferromagnetic"}, "notes_on_the_results": {"notes": ["With 1% less and more volume (steps of 0.01 in ln V), and the shape and atoms relaxed, in the same magnetic order, the pressure changes by +1.74 and −1.66 GPa, which is a bulk modulus of 170 GPa. Each 1% of volume changes a by 0.30% and c by 0.39%.", "The r²SCAN gap changes by −9 meV when squeezed and by +9 meV when stretched, so dE/d ln V is 0.90 eV and dE/dP is −5.3 meV per GPa.", "The least direct gap changes by −5 meV when squeezed and by +6 meV when stretched, so its dE/d ln V is 0.53 eV and its dE/dP is −3.1 meV per GPa.", "The integral of the spin density's size, which is 0.20 μB per atom, changes by −0.20% when squeezed and by +0.19% when stretched, so d ln m/d ln V is 0.19.", "A slope of under 1 eV in the volume is within the method's error, so even its sign is unsure.", "The remaining notes are on the crystal's structure and ground state.", "In its magnetic order, a distortion strains the crystal by up to 0.8% and shifts atoms by up to 0.05 Å, which is averaged out in the structure that is given.", "Without a U, the gap in r²SCAN of a compound with moments on an open d shell can be several times too narrow.", "By the formula's charges, its Ir has four 5d electrons, and in an octahedron spin–orbit coupling usually leaves such an ion with no moment (J = 0). So the real crystal may well have no moments on Ir, and no order of them. In our tests K₂OsBr₆ and Ba₂YIrO₆ kept their moments even with the coupling, though both are really non-magnetic (Warzanowski et al., doi:10.1103/PhysRevB.108.125120, 2023; and Hammerath et al., arXiv:1707.06027, 2017)."]}, "run_times": {"this_property": ["r²SCAN relaxation in a fixed cell, 9 runs (20 atoms, 168 k-points, spin-polarised): from 54 s (1 step) to 3.9 min (6 steps) on 16 vCPUs (Intel Xeon), summing to 17 min.", "r²SCAN single point with band energies, 3 runs (20 atoms, 168 k-points, spin-polarised): from 2.1 min (bands at 288 k-points) to 2.3 min (bands at 308 k-points) on 16 vCPUs (Intel Xeon), summing to 6.7 min.", "Together these used 6.2 vCPU-hours."]}}